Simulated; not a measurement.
{"title": "Dissociative adsorption, on bare Cu(111): BH₃ monomer dissociates at its bond to H", "sort": "dissociative adsorption", "process": "Steps of this sort occur in chemical vapour and atomic layer deposition. These molecules and this surface are one of many combinations that were calculated for comparison, and need not be a working process.", "equation": "BH₃ → BH₂* + H*", "notation": "A star marks what is bound to the surface. BH₃ arrives as a monomer. Such compounds can form dimers or chains, and the energies leave out what it takes to part those.", "surface": "bare Cu(111)", "molecules": ["BH₃, borane"], "series": [{"series": "on several surfaces: BH₃ monomer dissociates at its bond to H", "what_changes": "the surface", "here": "bare Cu(111)"}, {"series": "on bare Cu(111): BL₃ dissociates at its bond to L", "what_changes": "the ligand L", "here": "H (monomer)"}], "method": {"slab": "The slab was cut from the bulk crystal, with 4 atomic layers. The lowest 2 are held at the bulk's places. The cell has r²SCAN+rVV10's own lattice constants. For this record DFT relaxed all but the 32 held atoms of the slab's 64 (Cu₆₄), in a periodic cell of 10.07 by 10.07 Å at 120° (0.88 nm²) that is 22.5 Å high.", "dft": "Plane-wave PAW DFT in our DFT code, with a cutoff of 510 eV (around which the plane waves fade out), a 4×4 mesh of k-points shifted from Γ by 0.5 and 0.5 of a step, Gaussian smearing of 0.2 eV and a dipole correction. Each gas is one molecule in a box, at the same cutoff. Structures were converged on r²SCAN+rVV10's own forces, to 0.03 eV/Å unless a doubt says otherwise, by our optimiser, in which a learned potential only chooses the next point. Each energy is then a single point with a search for lower electronic states, magnetic ones included. The values in rev-vdW-DF2 and RPBE are such single points on r²SCAN+rVV10's structures, and not those methods' own minima or saddles. RPBE has no dispersion term, so can put a state that dispersion binds, as it does a large adsorbed molecule, far too high.", "search": "Paths were searched with the potential PET-MAD (PET-MAD-S 1.6, learned from r²SCAN without spin), with D3(BJ) added. From 4 choices of reacting atoms it relaxed 205 poses with the bonds half made, tried to climb from 17 of them to saddles, and drove the bonds from 20 other starts, and found 22 paths, repeats included. The choices were of these sorts: over one Cu atom; with the molecule's B brought to a Cu atom bonded to nine Cu, and its H to a Cu atom bonded to nine Cu. A second learned potential made 136 further searches for saddles and relaxed 200 poses of the adsorbed gas. 6 of the lowest paths were then tried in DFT. The record gives one that runs downhill from the gas if there is one, and otherwise the lowest, preferring those without side reactions. Each saddle has a negative curvature in DFT, and was followed down on both sides. A lower path, or another reaction altogether, may exist. Any barrier between the gas and the path's start wasn't searched for in DFT.", "zero_point_terms": "They are harmonic, from the vibrations of 5 atoms at and around the reacting bonds, with all the others held. Each is for r²SCAN+rVV10's own states, and needn't suit a method whose value is between others.", "warnings": "The optimiser's points go through the program's interface for dynamics, which can warn of a trajectory's energy whenever the search jumps to an unrelated structure. A real change of electronic state at a given structure shows against its single point, and is then listed as a doubt."}, "known_errors": ["This sort of step missed our check against measurements. Against 10 barriers from the gas to the dissociation of H₂, CH₄ and NH₃ on elemental metals, derived from experiments, r²SCAN+rVV10 was off by 0.34 eV on average (55% of their mean size), and too low in 9. Of 24 differences over 0.3 eV between those cases, r²SCAN+rVV10 had the right sign in 24, and was off by 0.26 eV (35%) on average. Most of the references are for a rigid face, where ours relaxes. That of H₂ on Ru is on the way in from the gas, where ours is a later saddle. No precursor was checked.", "In 97 random steps of this kind, searched with one potential, a second search with twice the tries found a path more than 0.1 eV lower, or one with no barrier, in 16, where barriers averaged 0.9 eV. Three slower ones hadn't ended, and neither search can find a mechanism that wasn't among its routes.", "On our structures, mostly of non-metals, VASP's single points repeated 133 of r²SCAN+rVV10's barriers to 0.008 eV on average (1% of their mean size), and 159 reaction energies to 0.012 eV (1%). A finer k-mesh moved such values by under 0.01 eV on average (under 1%), and by 0.17 eV at most.", "Energies are electronic ones, extrapolated to no smearing, with no zero-point, thermal or entropy terms and no spin–orbit coupling. They hold for this slab and coverage, and the slab's size wasn't varied for this case."], "reacting_bonds": {"site_and_mechanism": "over one Cu atom", "bonds_to_break": ["B65–H66"], "pairs_that_the_search_drew_together": ["B65–Cu60", "H66–Cu60"]}, "outcome": "One saddle was found on the path.", "values": [{"quantity": "barrier", "definition": "The energy of the saddle less that of the path's start.", "eV": {"r²SCAN+rVV10": 0.59, "rev-vdW-DF2": 0.59, "RPBE": 0.58}, "agreement": "The slab's 2 methods with dispersion span 0.00 eV, or 0% of r²SCAN+rVV10's value.", "zero_point_term_to_add_eV": {"r²SCAN+rVV10": -0.09}}, {"quantity": "saddle's energy from the gas", "definition": "The energy of the saddle less that of the reactants apart. It's negative where the saddle lies below the gas's level.", "eV": {"r²SCAN+rVV10": -1.11, "rev-vdW-DF2": -0.76, "RPBE": -0.22}, "agreement": "The slab's 2 methods with dispersion agree on the sign, and span 0.35 eV, or 32% of r²SCAN+rVV10's value. RPBE, without dispersion, has the same sign as r²SCAN+rVV10.", "zero_point_term_to_add_eV": {"r²SCAN+rVV10": -0.04}}, {"quantity": "reverse barrier", "definition": "The energy of the saddle less that of the path's end.", "eV": {"r²SCAN+rVV10": 0.15, "rev-vdW-DF2": 0.12, "RPBE": 0.12}, "agreement": "The slab's 2 methods with dispersion span 0.03 eV, or 20% of r²SCAN+rVV10's value.", "zero_point_term_to_add_eV": {"r²SCAN+rVV10": -0.02}}, {"quantity": "adsorption energy", "definition": "The energy of the path's start less that of the reactants apart. It's negative where the gas binds, before it reacts. Only places near the reacting sites were searched.", "eV": {"r²SCAN+rVV10": -1.69, "rev-vdW-DF2": -1.35, "RPBE": -0.8}, "agreement": "The slab's 2 methods with dispersion agree on the sign, and span 0.34 eV, or 20% of r²SCAN+rVV10's value. RPBE, without dispersion, has the same sign as r²SCAN+rVV10.", "zero_point_term_to_add_eV": {"r²SCAN+rVV10": 0.04}}, {"quantity": "reaction energy", "definition": "The energy of the path's end less that of the reactants apart. It's negative where the step releases energy. The product is the minimum in which this path ends, and may not be the lowest.", "eV": {"r²SCAN+rVV10": -1.25, "rev-vdW-DF2": -0.88, "RPBE": -0.33}, "agreement": "The slab's 2 methods with dispersion agree on the sign, and span 0.37 eV, or 30% of r²SCAN+rVV10's value. RPBE, without dispersion, has the same sign as r²SCAN+rVV10.", "zero_point_term_to_add_eV": {"r²SCAN+rVV10": -0.02}}, {"quantity": "reaction energy to the lowest product found", "definition": "The same equation's energy, to the lowest product of a separate search over sites and conformers, which a learned potential proposed and DFT relaxed. No path to that product was calculated. This case's series take this value. Its route or site, before it relaxed: over one Cu atom. In it B65 is bonded to H66, H68, Cu59, Cu55 and Cu54; H67 is bonded to Cu57, Cu60 and Cu61.", "eV": {"r²SCAN+rVV10": -1.33, "rev-vdW-DF2": -0.95, "RPBE": -0.41}, "agreement": "The slab's 2 methods with dispersion agree on the sign, and span 0.38 eV, or 29% of r²SCAN+rVV10's value. RPBE, without dispersion, has the same sign as r²SCAN+rVV10."}], "rate_constants": {"about": "log₁₀ of rates in s⁻¹ over one saddle at one site, by harmonic transition-state theory. Each takes its method's energies, and r²SCAN+rVV10's quantum vibrations of the atoms that the zero-point terms cover, with those under 50 cm⁻¹ raised to that. The spread is that of the methods with dispersion. It isn't the whole error, since tunnelling, other paths, anharmonic motion and the other atoms' entropy are left out. None is given where a barrier is too low for the theory, or from a molecule that the method binds by under 3kT. They haven't been checked against measurements, and aren't rates of growth or etching.", "tables": [{"of": "From the path's start over the saddle. The molecule can desorb instead, so this doesn't rank gases by how readily they react.", "rates": [{"celsius": 100, "log10_per_second": {"r²SCAN+rVV10": 6.2, "rev-vdW-DF2": 6.0, "RPBE": 6.2}, "spread_in_decades": 0.2}, {"celsius": 200, "log10_per_second": {"r²SCAN+rVV10": 7.7, "rev-vdW-DF2": 7.6, "RPBE": 7.7}, "spread_in_decades": 0.1}, {"celsius": 300, "log10_per_second": {"r²SCAN+rVV10": 8.6, "rev-vdW-DF2": 8.6, "RPBE": 8.7}, "spread_in_decades": 0.0}, {"celsius": 400, "log10_per_second": {"r²SCAN+rVV10": 9.3, "rev-vdW-DF2": 9.3, "RPBE": 9.4}, "spread_in_decades": 0.0}]}, {"of": "Backwards from the path's end over the saddle.", "rates": [{"celsius": 100, "log10_per_second": {"r²SCAN+rVV10": 11.0, "rev-vdW-DF2": 11.4, "RPBE": 11.4}, "spread_in_decades": 0.4}, {"celsius": 200, "log10_per_second": {"r²SCAN+rVV10": 11.5, "rev-vdW-DF2": 11.7, "RPBE": 11.8}, "spread_in_decades": 0.2}, {"celsius": 300, "log10_per_second": {"r²SCAN+rVV10": 11.7, "rev-vdW-DF2": 12.0, "RPBE": 12.0}, "spread_in_decades": 0.3}, {"celsius": 400, "log10_per_second": {"r²SCAN+rVV10": 11.9, "rev-vdW-DF2": 12.1, "RPBE": 12.1}, "spread_in_decades": 0.2}]}]}, "states": {"about": "All of these are r²SCAN+rVV10's, unless a key names another method. An atom's number is its place in the cell, and a bonded neighbour is any atom within about 1.3 times the sum of the covalent radii, which at a saddle can be a mere contact. Energies count from the surface before the step, with any arriving gas far away. An imaginary wavenumber is from DFT's curvature along a direction that the optimiser's model gave, so its size is a lower limit. Stiff vibrations are the harmonic ones above 1300 cm⁻¹, of the atoms around the reacting bonds alone. Where a molecule has no bound empty level, its LUMO is a state of its box. A d band's centre is taken from 10 eV below the Fermi level to 5 eV above. The dipole is the whole cell's, and is positive where its positive end is on top.", "in_order": [{"state": "the surface before the step", "is": "a minimum", "bonded_neighbours_Å": {"Cu60": "9 Cu at 2.50 to 2.52"}, "bader_charges_e": {"Cu60": -0.03}, "work_function_eV": 4.93, "d_band_centres_from_the_fermi_level_eV": {"Cu60": -2.64}, "dipole_e_Å": 0.0}, {"state": "the arriving gas", "is": "a molecule of BH₃", "lengths_Å": {"B65–H66": 1.19}, "stiff_vibrations_per_cm": [2562, 2691, 2692], "bonded_neighbours_Å": {"B65": "H67 1.19, H68 1.19, H66 1.19", "H66": "B65 1.19"}, "bader_charges_e": {"B65": 1.94, "H66": -0.65}, "homo_lumo_gap_eV": {"r²SCAN+rVV10": 6.27}}, {"state": "the path's start", "is": "a minimum", "energy_eV": -1.69, "lengths_Å": {"B65–H66": 1.24, "B65–Cu60": 2.12, "H66–Cu60": 1.88}, "stiff_vibrations_per_cm": [2207, 2262, 2271], "bonded_neighbours_Å": {"Cu60": "B65 2.12, 9 Cu at 2.50 to 2.59", "B65": "H67 1.24, H66 1.24, H68 1.24, Cu57 2.12, Cu61 2.12, Cu60 2.12", "H66": "B65 1.24"}, "bader_charges_e": {"Cu60": 0.1, "B65": 1.31, "H66": -0.57, "sum over the atoms from the gas": -0.39}, "work_function_eV": 4.91, "dipole_e_Å": 0.02, "other_bonds_since_the_reactants": "Cu57–B65 and Cu61–B65 formed"}, {"state": "the saddle", "is": "a saddle", "energy_eV": -1.11, "lengths_Å": {"B65–H66": 1.94, "B65–Cu60": 2.06, "H66–Cu60": 1.62}, "imaginary_wavenumber_per_cm": 638, "stiff_vibrations_per_cm": [1342, 2064, 2605], "bonded_neighbours_Å": {"Cu60": "H66 1.62, B65 2.06, 9 Cu at 2.49 to 2.65", "B65": "H68 1.19, H67 1.27, Cu57 2.05, Cu60 2.06, Cu61 2.20", "H66": "Cu60 1.62, Cu56 1.80"}, "bader_charges_e": {"Cu60": 0.06, "B65": 0.99, "H66": -0.25, "sum over the atoms from the gas": -0.41}, "work_function_eV": 4.89, "dipole_e_Å": 0.02, "other_bonds_since_the_reactants": "Cu56–H66, Cu57–B65, Cu57–H67 and Cu61–B65 formed"}, {"state": "the path's end", "is": "a minimum", "energy_eV": -1.25, "lengths_Å": {"B65–H66": 2.79, "B65–Cu60": 2.18, "H66–Cu60": 1.73}, "stiff_vibrations_per_cm": [2059, 2605], "bonded_neighbours_Å": {"Cu60": "H66 1.73, B65 2.18, 9 Cu at 2.50 to 2.60", "B65": "H68 1.19, H67 1.27, Cu57 2.02, Cu61 2.06, Cu60 2.18", "H66": "Cu55 1.70, Cu60 1.73, Cu56 1.75"}, "bader_charges_e": {"Cu60": 0.12, "B65": 0.94, "H66": -0.29, "sum over the atoms from the gas": -0.5}, "work_function_eV": 4.92, "dipole_e_Å": 0.01, "other_bonds_since_the_reactants": "Cu55–H66, Cu56–H66, Cu57–B65, Cu57–H67 and Cu61–B65 formed"}]}, "structures": {"about": "Positions in Å of the reacting groups and the atoms that hold them, with the vacuum along +z. The slab is periodic in its plane, so two bonded atoms may be printed a cell apart. The minima and saddles are r²SCAN+rVV10's.", "the path's start": "Cu55 5.02 1.44 12.12; Cu56 3.73 3.62 12.11; Cu57 4.99 5.84 12.20; Cu60 6.29 3.60 12.20; Cu61 7.58 5.84 12.20; B65 6.28 5.09 13.70; H66 6.29 3.91 14.05; H67 5.26 5.69 14.05; H68 7.32 5.69 14.04", "the saddle": "Cu55 5.03 1.45 12.17; Cu56 3.78 3.63 12.19; Cu57 4.99 5.90 12.19; Cu60 6.32 3.61 12.16; Cu61 7.52 5.79 12.21; B65 6.07 4.99 13.66; H66 5.18 3.31 13.28; H67 5.02 5.66 13.90; H68 6.59 4.73 14.71", "the path's end": "Cu55 5.03 1.45 12.18; Cu56 3.76 3.61 12.18; Cu57 4.99 5.88 12.19; Cu60 6.30 3.66 12.26; Cu61 7.56 5.81 12.16; B65 6.24 5.32 13.67; H66 5.03 2.87 13.12; H67 5.09 5.78 13.92; H68 6.79 5.08 14.70"}, "run_times": ["search for the step's paths with the learned potential PET-MAD and D3(BJ) (68 atoms): 1,374 s on 16 vCPUs (AMD EPYC).", "first guesses at the step's saddles with the learned potential PET-MAD and D3(BJ) (68 atoms): 246 s on 16 vCPUs (AMD EPYC).", "searches for saddles and their ends with a learned potential, and not DFT, 3 runs (68 atoms): 11 to 85 s each on one shared H100.", "turning groups about their bonds, with no energies: 2 s on 4 vCPUs (AMD EPYC).", "relaxations with a learned potential, and not DFT, 2 runs (68 atoms): 19 to 40 s each on one shared H100.", "checks of the proposed structures with the learned potential PET-MAD and D3(BJ), 2 runs (68 atoms): 32 to 51 s each on 8 vCPUs (AMD EPYC).", "r²SCAN+rVV10 relaxation in our DFT code, with the learned potential PET-MAD choosing the steps, 7 runs (64 to 68 atoms): 60 to 234 s each on 16 vCPUs (AMD EPYC, Intel Xeon).", "r²SCAN+rVV10 single point in our DFT code, with a search for lower electronic states, 10 runs (64 to 68 atoms): 388 to 1,033 s each on 16 vCPUs (AMD EPYC, AMD EPYC 9755, Intel Xeon, Intel Xeon 6975P-C).", "r²SCAN+rVV10 relaxation of a molecule in our DFT code, with the learned potential PET-MAD choosing the steps (4 atoms): 14 s on 8 vCPUs (AMD EPYC).", "r²SCAN+rVV10 single point of a molecule in our DFT code, with a search for lower electronic states (4 atoms): 16 s on 8 vCPUs (AMD EPYC).", "r²SCAN+rVV10 search for saddles and their ends in our DFT code, with the learned potential PET-MAD choosing the steps (68 atoms): 2,043 s on 16 vCPUs (AMD EPYC).", "search for the lowest product with the learned potential PET-MAD and D3(BJ) (68 atoms): 227 s on 16 vCPUs (AMD EPYC).", "rev-vdW-DF2 single point in our DFT code, with a search for lower electronic states, 2 runs (64 to 68 atoms): 186 to 403 s each on 16 vCPUs (AMD EPYC).", "RPBE single point in our DFT code, with a search for lower electronic states, 2 runs (64 to 68 atoms): 213 to 266 s each on 16 vCPUs (AMD EPYC).", "rev-vdW-DF2 single point of a molecule in our DFT code, with a search for lower electronic states (4 atoms): 22 s on 8 vCPUs (AMD EPYC 9755).", "RPBE single point of a molecule in our DFT code, with a search for lower electronic states (4 atoms): 10 s on 8 vCPUs (AMD EPYC 9755).", "rev-vdW-DF2 single points on 3 structures in our DFT code, with a search for lower electronic states (68 atoms): 1,076 s on 16 vCPUs (AMD EPYC).", "RPBE single points on 3 structures in our DFT code, with a search for lower electronic states (68 atoms): 616 s on 16 vCPUs (AMD EPYC).", "r²SCAN+rVV10 force constants by finite differences in our DFT code, 4 runs (64 to 68 atoms): 154 to 3,487 s each on 16 vCPUs (AMD EPYC, Intel Xeon).", "r²SCAN+rVV10 force constants by finite differences in our DFT code (4 atoms): 91 s on 8 vCPUs (AMD EPYC 9755)."]}